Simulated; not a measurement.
{"formula": "Na3Ni(AsO4)(CO3)", "space_group": "P2_1/m", "property": "effective masses", "method": {"name": "r²SCAN+U without spin–orbit coupling or phonons, as the bare bands' conductivity masses, averaged over each edge's carriers at 300 K", "program": "The DFT code and BoltzTraP2 26.3.1"}, "notes": ["A carrier's mass is the harmonic mean over directions.", "The distance to the next band is the least at one k-point, among the states within 0.1 eV of the edge.", "The moments are held in their order, which a real crystal may have lost at 300 K. Another order, even of nearly the same energy, can halve or double a heavy mass.", "Values are capped at 50 mₑ. A heavier mass is only rough, and the interpolation's noise can make it far too light.", "These masses can depend strongly on the U, and with the same U two codes differed by a quarter in one of our tests. Real carriers in such a crystal may hop as small polarons, which are left out.", "The remaining notes are on the crystal's structure and ground state.", "In our tests on oxides of divalent Mn or Ni, the gap in r²SCAN with a U was mostly too narrow, by up to 1.8 eV.", "r²SCAN+U can choose the wrong magnetic order, or give one to a crystal that really has none."], "caution": "Some of these results are doubtful; see the notes after them.", "values": {"electron_mass_mₑ": 2.8, "electron_masses_by_direction_mₑ": {"at 11° from a": 1.6, "at 11° from the normal to the ab plane": 3.5, "along b": 5.9}, "electron_density_of_states_mass_mₑ": 1.6, "effective_density_of_conduction_states_at_300_K_per_cm3": 5.2e+19, "distance_to_the_next_conduction_band_of_its_spin_eV": 0.02, "hole_mass_mₑ": 18, "hole_masses_by_direction_mₑ": {"at 24° from the normal to the bc plane": 8.5, "at 5° from [10−1]": 26, "along b": "over 50"}, "hole_density_of_states_mass_mₑ": 8.5, "effective_density_of_valence_states_at_300_K_per_cm3": 6.2e+20, "distance_to_the_next_valence_band_of_its_spin_eV": 0.02}, "structure": {"cell": {"a": 5.14, "b": 6.73, "c": 8.983, "beta": 90.77}, "sites": [["Na", "2e", 0.2302, 0.25, 0.0802], ["Na", "4f", 0.2496, 0.5036, 0.7402], ["Ni", "2e", 0.7832, 0.25, 0.6581], ["C", "2e", 0.7207, 0.25, 0.9402], ["As", "2e", 0.2972, 0.25, 0.417], ["O", "2e", 0.1524, 0.25, 0.5831], ["O", "2e", 0.5146, 0.25, 0.857], ["O", "2e", 0.6241, 0.25, 0.4483], ["O", "2e", 0.7058, 0.25, 0.0825], ["O", "2e", 0.9445, 0.25, 0.8765], ["O", "4f", 0.2195, 0.0534, 0.3072]], "relaxed_in": "r²SCAN+U (U = 2.4 eV on Ni)", "starting_structure": "a calculated one from the Materials Project"}, "ground_state": {"method": "r²SCAN+U", "program": "dft", "energy_above_hull_meV_per_atom": 0, "magnetic_order": "antiferromagnetic"}, "notes_on_the_results": {"notes": ["Holes: 8.52 mₑ at 24° from the normal to the bc plane, 25.7 at 5° from [10−1] and 80 along b, with a harmonic mean of 17.8. Their density-of-states mass, with all bands and valleys, is 8.51 mₑ. At the edge's own wavevector, the next band of its spin lies 0.06 eV lower. Among the states within 0.1 eV of the edge, that vertical distance falls to about 0.02 eV.", "The magnetic cell is twice as large as the crystal's primitive cell. That folds the bands, so the next band can be the same one, brought from another wavevector."], "on_the_method": {"known_error": "We have no test on magnets or on bands as narrow as its holes', whose masses depend strongly on the functional and the U, and whose real carriers often hop as small polarons."}}, "run_times": {"this_property": ["r²SCAN+U single point with band energies, 7 runs (52 atoms, 60 k-points, spin-polarised): from 2.3 min (bands at 50 k-points) to 5.9 min (bands at 87 k-points) on 16 vCPUs, summing to 30 min.", "BoltzTraP2, band interpolation and Boltzmann transport (52 atoms, 20 bands, 242 irreducible k-points): 8 s on 4 vCPUs (AMD EPYC).", "Together these used 8.1 vCPU-hours."]}}